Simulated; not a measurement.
{"formula": "Cs2LaBiSe4", "space_group": "P2/m", "property": "relaxed structure and formation energy", "method": {"name": "r²SCAN+rVV10", "program": "dft"}, "notes": ["A learned potential took the relaxation's first steps, and DFT finished it. No distortion of lower symmetry was looked for, except any that an order of spins or orbitals brings, so the crystal may be unstable against one.", "The values with spin–orbit coupling rest on a further run, with no atom moved. All the others leave it out. In our tests on four compounds of Pb, formation energies lay 0.12 eV per atom below measured enthalpies on average without the coupling, and 0.03 below with it.", "The hull is built from a list of measured and predicted phases of these elements, in the same method. Most of those were relaxed by a learned potential and then loosely by DFT, which in a few left the potential's cell as it was.", "Without spin–orbit coupling, which lowers free atoms of Tl, Pb, Bi and Po, the cohesive energy is too high.", "A label such as Cs1 counts that element's sites, in the structure's order.", "The formation energy is relative to bcc Cs, double hcp La, rhombohedral Bi and trigonal Se.", "Our list of phases has no other structure of this formula, so none was compared.", "Without spin–orbit coupling, the gap in r²SCAN+rVV10 of a compound of Pb, Bi or Po can be far wider than the real one, as it is in PbTe and Bi₂Te₃.", "With spin–orbit coupling a gap in r²SCAN+rVV10 is usually too narrow, so it needn't be nearer the real one than the gap without."], "structure": {"cell": {"a": 7.588, "b": 4.385, "c": 8.707, "beta": 106.9}, "sites": [["Cs", "1a", 0, 0, 0], ["Cs", "1e", 0.5, 0.5, 0], ["La", "1f", 0, 0.5, 0.5], ["Bi", "1g", 0.5, 0, 0.5], ["Se", "2m", 0.2353, 0, 0.6942], ["Se", "2n", 0.2728, 0.5, 0.3066]], "relaxed_in": "r²SCAN+rVV10", "before_relaxation": {"source": "a calculated one from the Alexandria database", "space_group": "P2/m", "cell": {"a": 7.682, "b": 4.452, "c": 8.772, "beta": 107.07}, "sites": [["Cs", "1a", 0, 0, 0], ["Cs", "1e", 0.5, 0.5, 0], ["La", "1f", 0, 0.5, 0.5], ["Bi", "1g", 0.5, 0, 0.5], ["Se", "2m", 0.2336, 0, 0.6919], ["Se", "2n", 0.2725, 0.5, 0.3084]]}}, "values": {"formation_energy_eV_per_atom": -1.506, "energy_above_hull_meV_per_atom": 3, "cohesive_energy_eV_per_atom": 3.9, "band_gap_eV": 2.02, "gap_is_direct": false, "least_direct_gap_eV": 2.27, "density_g_per_cm3": 5.57, "volume_Å3_per_atom": 34.66, "magnetic_order": "none", "formation_energy_with_spin_orbit_eV_per_atom": -1.468, "band_gap_with_spin_orbit_eV": 1.57, "least_direct_gap_with_spin_orbit_eV": 1.76, "dimensions_of_bonding": 3, "is_polar": false, "nearest_neighbours_Å": {"Bi–Se": 2.98, "La–Se": 3.02, "Cs–Se": 3.57}, "neighbours": {"Cs1": "6 Se at 3.61 Å [CsSe₆ octahedron, angles 75 to 105°]", "Cs2": "6 Se (2 at 3.57 and 4 at 3.58 Å)", "La": "6 Se (4 at 3.02 and 2 at 3.03 Å) [LaSe₆ octahedron, angles 86 to 94°]", "Bi": "6 Se (2 at 2.98 and 4 at 2.99 Å) [BiSe₆ octahedron, angles 86 to 94°]", "Se1": "1 Bi at 2.98 Å, 2 La at 3.02 Å and 3 Cs (2 at 3.58 and 1 at 3.61 Å)", "Se2": "2 Bi at 2.99 Å, 1 La at 3.03 Å and 3 Cs (1 at 3.57 and 2 at 3.61 Å)"}, "lowest_mixture_of_other_formulas": [{"formula": "CsBiSe2", "space_group": "R-3m", "share_of_atoms": 0.5, "formation_energy_eV_per_atom": -0.924, "structure_is_by_analogy": true}, {"formula": "CsLaSe2", "space_group": "R-3m", "share_of_atoms": 0.5, "formation_energy_eV_per_atom": -2.095, "structure_is_by_analogy": true}], "energy_above_that_mixture_meV_per_atom": 3}, "notes_on_the_results": {"notes": ["Through its 6 Se, La shares edges with 2 La and 4 Bi. Through its 6 Se, Bi shares edges with 4 La and 2 Bi. That count leaves out Cs.", "No moments survive from a start with parallel spins.", "The band gap is indirect, from the zone-boundary point k = (0, 0.5, 0.5) to the zone-boundary point k = (0, 0, 0.5). The least direct gap lies at the zone-boundary point k = (0.5, 0, 0). Here k is in the reciprocal axes of the conventional cell."], "on_the_method": {"known_error": "On compounds with a large volume per atom in our tests, it missed measured formation enthalpies by 0.06 eV per atom and volumes by 1.7% on average. Its competing phases and elements may have used any of our builds. Put on one zero, their energies agreed within 0.13 meV per atom in nine of ten, but about one magnetic run in fifty ended in another state."}}, "run_times": {"relaxation_and_ground_state": ["The learned potential PET-MAD, first guess at the structure, which DFT may not use (8 atoms): 14 s on 4 vCPUs (Intel Xeon).", "r²SCAN+rVV10 single point, 3 runs (8 atoms): from 12 s (24 k-points) to 1.9 min (140 k-points) on 4 vCPUs (Intel Xeon), summing to 2.4 min.", "r²SCAN+rVV10 relaxation (8 atoms, 32 k-points, 6 steps): 26 s on 4 vCPUs (Intel Xeon).", "r²SCAN+rVV10 single point with band energies (8 atoms, 36 k-points, bands at 97 k-points): 9 s on 16 vCPUs (Intel Xeon).", "r²SCAN+rVV10 single point with band energies (8 atoms, 36 k-points, bands at 34 k-points): 17 s on 4 vCPUs (Intel Xeon).", "r²SCAN+rVV10+SOC single point with band energies, 2 runs (8 atoms, 24 k-points): 14 s (bands at 11 k-points) and 24 s (with a search for the band edges over many further k-points) on 16 vCPUs (Intel Xeon).", "Together these used 26 vCPU-minutes."]}}